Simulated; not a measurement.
{"formula": "ZnNiGaO4", "space_group": "C2/c", "property": "magnetic ground state among collinear orders", "method": {"name": "r²SCAN+U (U = 2.4 eV on Ni)", "program": "dft", "known_error": "On oxides and halides with a U in our tests, it told rightly whether a magnet has a net moment or is an antiferromagnet in 158 of 184, missed measured ordered moments by 0.3 μB on average, and gave an order to 10 of 11 that really have none. Its competing phases and elements may have used one too. Put on one zero, their energies agreed within 0.13 meV per atom in nine of ten, but about one magnetic run in fifty ended in another state."}, "notes": ["The moments are spins alone, and a site's is that within a sphere whose radius is about 0.4 of its atom's shortest bond.", "A label such as O1 counts that element's sites, in the structure's order.", "In our tests on oxides, the gap in r²SCAN with a U missed measured ones by 0.5 eV on average, and was about as often too wide as too narrow.", "With a U, an order of the d orbitals can distort a crystal far more than it really does."], "caution": "Some of these results are doubtful; see the notes after them.", "values": {"magnetic_order": "antiferromagnetic", "kind_of_order_is_decided_in_this_method": false, "net_moment_μB_per_formula_unit": 0.0, "site_moments_μB": {"Ni": [1.01, -1.01], "O1": [0.11, -0.11], "O2": [0.04, -0.04]}, "list_of_orders_from_another_structure_or_filling": [{"order": "parallel spins", "energy_meV_per_magnetic_atom": 0}, {"order": "the ground state's order (spins opposed in all of the Ni–Ni pairs at 2.96 Å, all at 4.99 Å and none at 5.93 Å)", "energy_meV_per_magnetic_atom": 10.9}, {"order": "spins opposed in none of the Ni–Ni pairs at 2.96 Å, 1/4 at 4.99 Å and 1/4 at 5.93 Å", "energy_meV_per_magnetic_atom": 11.1}, {"order": "spins opposed in half of the Ni–Ni pairs at 2.96 Å, half at 4.99 Å and all at 5.93 Å", "energy_meV_per_magnetic_atom": 17.4}]}, "structure": {"cell": {"a": 8.136, "b": 8.109, "c": 5.897, "beta": 133.43}, "sites": [["Zn", "4e", 0, 0.38, 0.25], ["Ni", "4c", 0.25, 0.25, 0], ["Ga", "4a", 0, 0, 0], ["O", "8f", 0.0126, 0.2402, 0.9914], ["O", "8f", 0.2262, 0.0154, 0.9675]], "relaxed_in": "r²SCAN+U (U = 2.4 eV on Ni)", "starting_structure": "a calculated one from the Alexandria database"}, "ground_state": {"method": "r²SCAN+U", "program": "dft", "energy_above_hull_meV_per_atom": 2}, "notes_on_the_results": {"notes": ["By their coarse meshes of k-points, the list's energies can be several meV off.", "The runs in the list of orders had another structure, spin state or filling of the orbitals than the ground state, so their energies don't measure the coupling of its spins.", "The crystal's relaxation began in space group Imma with 14 atoms in the primitive cell, and didn't keep that symmetry.", "The magnetic order is undecided, since the lowest states are too close to rank with confidence. One of them has a net moment of 1.0 μB per formula unit, and the values are for another. Spins are opposed in all of the Ni–Ni pairs at 2.96 Å. The spins form alternating (110) layers, 2.4 Å apart.", "This is the lowest state found from 12 collinear starts. The list's distances and energies, per Ni, are from rougher runs with fewer k-points, on the structure to which parallel spins first relaxed. With the two compared states relaxed and with the full k-points, this state lies 0.7 meV per Ni below parallel spins. The gap depends on the order: in r²SCAN+U and on the same k-points, another state, with a net moment of 1.0 μB per formula unit, has a gap that is 0.14 eV narrower. The list leaves out further states, from +19.3 up.", "This order ends lower than in the list, after a relaxation that strains the crystal by up to 3.0% and shifts atoms by up to 0.07 Å.", "Parallel spins gain 53 meV per Ni by a distortion that changes the crystal's symmetry, to which an opposed order led, and the comparison allows for that.", "The electrons with a U may settle in several states, and this is the lowest that a search found in this cell. The orbitals with a U have less symmetry than the starting structure, and the atoms were free to follow."]}}